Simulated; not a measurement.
{"step": "CHCCHCHCC* → CCCHCHCC* + H*", "face": "Rh(100)", "about": "Part of a network of reactions for the thermal atomic layer deposition of Rh on itself. The slab was cut from the crystal at rev-vdW-DF2's lattice (a = 3.811 Å), and is 7.6 Å thick, with its lowest 60% of atoms held. In rev-vdW-DF2 its surface energy is 14% above that of the lowest face that was tried, (111). In rev-vdW-DF2's tests of this slab with Cl, CO and an adatom, a finer k-mesh than the energies' moved an energy of adsorption by up to 0.01 eV (0.6%), a wider cell (where the site was the same) by 0.007 eV (0.4%), and more held layers by 0.02 eV (1.1%), where the percentages are of those energies' mean size.", "method": "Plane-wave PAW DFT in our DFT code. rev-vdW-DF2 made the structures and vibrations, from starts that learned potentials proposed, and r²SCAN+rVV10, optB88-vdW and RPBE are single points on those structures. optB88-vdW is close kin to rev-vdW-DF2, so their agreement shows little, and RPBE has no dispersion, so it binds large fragments too weakly. A star marks what is adsorbed. Each fragment is alone in its cell on a clean face, where a film that grows is crowded and rough. Energies are electronic, with no zero-point energy unless they say so. The slab is Rh80, with its lowest 48 atoms held, in a cell of 1.16 nm² by 25 Å, with a dipole correction. Its k-mesh is 2×2 shifted for structures and 3×3 for energies, which are extrapolated from a Gaussian smearing of 0.2 eV. Each energy had a search for lower electronic states. rev-vdW-DF2's also tested for a magnet, and the other methods have spin only where it found one. Wavenumbers are with the slab held still, so by the reduced mass the stretch of a bond to one of its atoms is too low, by up to about half where that atom is much the lighter. Reactants and products are each at their lowest found, and apart, from runs that aren't among those timed here. Atoms count as bonded within 1.22 times the sum of their covalent radii plus 0.1 Å, and hollows of different stacking aren't told apart.", "search": "The learned potential PET-MAD began 18 scans and 40 guesses with the bonds half made, and refined the lowest, which it also tried at 24 other places. Another learned potential climbed from 32 copies of the lowest tops. DFT tried 3 of the lowest paths, and a lower one may exist. Moves between sites and conformers are taken to be faster than the step. One calculator jumped between all these structures, which is the likely cause of any warning on its trajectory's energy.", "known_errors": ["Against 15 barriers of small molecules on Ru, Rh, Ir and NiAl, derived from measurements (three are those of functionals that match molecular beams, one of them RPBE), the mean absolute error was 0.41 eV (46% of the mean size) in rev-vdW-DF2, 0.50 (55%) in r²SCAN+rVV10, 0.35 (39%) in optB88-vdW and 0.16 (18%) in RPBE. On average rev-vdW-DF2 put the 7 from the gas 0.56 eV (77%) too low, the 5 splittings on the surface 0.29 eV (31%) too low and the 3 recombinations 0.28 eV (22%) too high. In rev-vdW-DF2, 29 differences between them of over 0.2 eV (0.87 on average) were 58% off, and 86% had the right sign. So rev-vdW-DF2 missed our pass mark (0.2 eV and 25%, with differences under 50% off and 85% right in sign). RPBE met it. Trends between faces are barely tested. No measured case had a halogen, a precursor or a large ligand, or was on Mo or a silicide.", "A random 162 steps were searched again on PET-MAD alone, about three times as hard and from another seed. In rev-vdW-DF2 its top was over 0.1 eV lower (about 14% of a typical barrier) in 24, and that much higher in 11. Only 10 of the lower ones were converged saddles that lead to the products, and those were at most 0.5 eV lower.", "As a test of the program alone, VASP made r²SCAN+rVV10 single points on the same structures for 1099 steps of smaller fragments without spin. Its barriers differed from our DFT code's by a mean 0.004 eV (0.6% of their mean size), and by at most 0.03."], "outcome": "The top is a saddle that was converged on DFT's forces, with a negative curvature along its mode. DFT relaxations from its two sides gave the structures before and after it. Those could stop at 0.05 eV/Å, so either may be a shelf and no true minimum.", "top_above_the_reactants_eV": {"rev-vdW-DF2": 0.78, "r²SCAN+rVV10": 0.75, "optB88-vdW": 0.86, "RPBE": 0.84, "range": "0.11 eV, 14% of their mean size (0.11 eV without RPBE)"}, "reaction_energy_eV": {"rev-vdW-DF2": 0.11, "r²SCAN+rVV10": 0.01, "optB88-vdW": 0.17, "RPBE": 0.17, "range": "0.16 eV, 139% of their mean size (0.16 eV without RPBE)", "signs": "too near zero to tell"}, "rates": {"about": "By transition-state theory, at kT/h over the highest in free energy of the top and the two sides, with no tunnelling, diffusion or count of equivalent paths. Where two fragments meet, a constant is per site, and is to be multiplied by both coverages. The adsorbate's atoms vibrate harmonically on a rigid slab, with imaginary modes and those under 50 cm⁻¹ raised to that, which understates the entropy of what is loosely bound.", "°C": [200, 300, 400], "forward": {"rev-vdW-DF2_zero_point_change_to_the_top_eV": -0.14, "rev-vdW-DF2_prefactor_over_the_top_at_300_°C_per_s": "1.4e+13", "log10_rate_constant_per_s": {"rev-vdW-DF2": [6.2, 7.5, 8.4], "r²SCAN+rVV10": [6.5, 7.8, 8.6], "optB88-vdW": [5.4, 6.8, 7.8], "RPBE": [5.6, 7.0, 8.0], "range": [1.1, 1.0, 0.8], "range_without_RPBE": [1.1, 1.0, 0.8]}}, "backward": {"rev-vdW-DF2_zero_point_change_to_the_top_eV": -0.01, "rev-vdW-DF2_prefactor_over_the_top_at_300_°C_per_s": "6.6e+12", "log10_rate_constant_per_s": {"rev-vdW-DF2": [5.7, 7.0, 7.9], "r²SCAN+rVV10": [5.0, 6.4, 7.4], "optB88-vdW": [5.6, 6.9, 7.8], "RPBE": [5.8, 7.1, 7.9], "range": [0.8, 0.7, 0.5], "range_without_RPBE": [0.7, 0.6, 0.5]}}}, "in_rev-vdW-DF2": {"apart": {"CHCCHCHCC*": "C to 4 Rh; C to 2 Rh (×3); C to 1 Rh (×2)", "CCCHCHCC*": "C to 4 Rh (×2); C to 2 Rh (×2); C to 1 Rh (×2)", "H*": "H to 2 Rh"}, "along_the_path": {"before": {"eV_against_the_top_on_the_structures_mesh": -0.74, "parting_C8–H9_Å": 1.1, "bonded": "C to 4 Rh; C to 2 Rh (×3); C to 1 Rh (×2)"}, "top": {"eV_against_the_top_on_the_structures_mesh": 0.0, "parting_C8–H9_Å": 1.56, "bonded": "C to 4 Rh (×2); C to 2 Rh (×2); C to 1 Rh (×2); H to 1 Rh"}, "after": {"eV_against_the_top_on_the_structures_mesh": -0.67, "parting_C8–H9_Å": 2.95, "bonded": "C to 4 Rh (×2); C to 2 Rh (×2); C to 1 Rh (×2); H to 2 Rh"}}, "at_the_top": {"bonds_to_the_slab_Å": {"C1–Rh(s)": [2.01, 2.04, 2.29, 2.34], "C2–Rh(s)": [2.01, 2.12], "C3–Rh(s)": [2.26], "C5–Rh(s)": [2.24], "C7–Rh(s)": [2.0, 2.12], "C8–Rh(s)": [2.0, 2.03, 2.35, 2.48], "H9–Rh(s)": [1.64]}, "own_bonds_Å": {"C1–C2": 1.4, "C2–C3": 1.42, "C3–H4": 1.1, "C3–C5": 1.45, "C5–H6": 1.09, "C5–C7": 1.42, "C7–C8": 1.41}, "bader_charge_e": -0.93, "bader_charges_e": {"C1": -0.32, "C2": -0.23, "C3": -0.02, "H4": 0.07, "C5": -0.02, "H6": 0.07, "C7": -0.22, "C8": -0.28, "H9": 0.02}, "work_function_eV": {"clean": 5.37, "with_it": 4.92}, "d_band_centre_of_the_bonded_atoms_when_clean_eV": -1.69, "largest_move_of_a_slab_atom_Å": 0.19, "wavenumbers_cm-1": "811i 177 232 271 350 358 365 375 412 444 466 473 499 558 709 788 859 864 1003 1141 1289 1293 1412 1431 1792 3031 3044", "structure_Å": "C1 0.00 0.00 1.04; C2 -0.04 -1.30 1.54; C3 0.89 -2.17 2.19; H4 1.60 -1.71 2.88; C5 0.88 -3.62 2.19; H6 1.58 -4.09 2.89; C7 -0.04 -4.47 1.52; C8 -0.06 -5.82 1.11; H9 -1.19 -6.67 1.76; Rh(s) 1.51 -1.53 0.10; Rh(s) 1.37 1.18 0.10; Rh(s) -1.38 -1.55 0.06; Rh(s) -1.33 1.16 0.08; Rh(s) 1.51 -4.18 0.11; Rh(s) -1.38 -4.19 0.05; Rh(s) 1.35 -6.88 0.11; Rh(s) -1.40 -6.96 0.16"}}, "run_times": ["a search for a fragment's poses with the learned potential PET-MAD (89 atoms): 770 s on 16 vCPUs (Intel Xeon).", "a search for a step's saddles with the learned potential PET-MAD (89 atoms): 791 s on 16 vCPUs (Intel Xeon).", "rev-vdW-DF2 search for a saddle and its ends in our DFT code, with the learned potential PET-MAD choosing the steps, 2 runs (89 atoms): 729 to 3,812 s each on 16 vCPUs (AMD EPYC, Intel Xeon).", "rev-vdW-DF2 relaxation of a slab in our DFT code (80 atoms): 67 s on 16 vCPUs (Intel Xeon).", "rev-vdW-DF2 single point on a slab in our DFT code, with a search for lower electronic states, 3 runs (80 to 89 atoms): 36 to 509 s each on 16 vCPUs (AMD EPYC).", "r²SCAN+rVV10 single point on a slab in our DFT code, with a search for lower electronic states, 2 runs (80 to 89 atoms): 157 to 310 s each on 16 vCPUs (AMD EPYC, Intel Xeon).", "optB88-vdW single point on a slab in our DFT code, with a search for lower electronic states, 2 runs (80 to 89 atoms): 100 to 129 s each on 16 vCPUs (AMD EPYC, Intel Xeon).", "RPBE single point on a slab in our DFT code, with a search for lower electronic states, 2 runs (80 to 89 atoms): 153 to 232 s each on 16 vCPUs (Intel Xeon).", "searches for saddles and their ends with a learned potential, and not DFT (89 atoms): 17 s on one shared H100.", "rev-vdW-DF2 force constants of an adsorbate by finite differences in our DFT code, 2 runs (89 atoms): 515 to 592 s each on 16 vCPUs (AMD EPYC)."]}